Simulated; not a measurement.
{"material": "amorphous Zr₆₃Y₃₇ oxide", "family": "amorphous high-κ oxides", "design": {"base": "Y", "second": "Zr", "second_percent": 63, "third": null, "third_percent": 0, "fourth": null, "fourth_percent": 0, "nitrogen": 0}, "nominal_atomic_percent": {"O": 64.48, "Y": 13.14, "Zr": 22.38}, "method": "One cell of this glass, which learned potentials quenched from the melt and DFT then relaxed. One cell's values scatter about the glass's. Springs kept the hot anions from pairing. So fast a quench leaves more disorder than a real glass has, and the composition may really crystallise or unmix. VASP then calculated the cells in r²SCAN+rVV10 at one k-point, without spin. A cell counts as relaxed if no force is over 0.15 eV/Å. A learned potential proposes how the ions follow a strain or a field, and directions in which it slides are pinned. That can leave one cell's modulus a fifth too high. The moduli are Voigt's averages, an upper bound. Neighbours are counted within 1.32 times the cation's usual distance to its three nearest anions, and their means are over the cations. The mean bond length averages each kind of bond's median. The formation energy is from the elements' crystals and molecules, whose runs had their own cutoff and k-meshes, with no correction. The electrons' responses are plain r²SCAN's. The spectrum is of independent electrons on a finer mesh, with the empty bands raised by HSE06's shift. Tauc's line is fitted where α is 30,000 to 200,000 per cm, and no gap is given where it ends well below the cells' lowest transitions. The index is at 633 nm, from ε∞ in a finite field, with that spectrum's dispersion.", "check_against_measurements": {"summary": "Against measurements on dense films and bulk glasses of oxides and oxynitrides, this method's mean error, and its root-mean-square error in a change, were: density 1% low and 5% (45 cases); Young's modulus 18% low and 21% (29 cases); index 1% high and 3% (34 cases); dielectric constant κ 3% low and 37% (76 cases); Tauc gap 13% low and 23% (31 cases, and 1 with no value). Over amorphous materials of all sorts, they were 1% high and 2% for 50 bond lengths, and 1% high and 13% for 53 coordination numbers. No formation energy or thermal conductivity was compared.", "properties": {"density": {"bar": "met", "least_change_taken_as_resolved": "12%"}, "Young's modulus": {"bar": "missed, with an error in a change of 21% (23% among films), against a bar of 11% and 64% for predicting no change", "least_change_taken_as_resolved": "26%"}, "refractive index": {"bar": "missed, with an error in a change of 4.1% among films, against a bar of 3.5% and 19% for predicting no change", "least_change_taken_as_resolved": "7%"}, "dielectric constant κ": {"bar": "missed, with an error in a change of 37% (45% among films), against a bar of 15% and 90% for predicting no change", "least_change_taken_as_resolved": "57%"}, "Tauc gap": {"bar": "missed, with an error in a change of 23%, against a bar of 9% and 39% for predicting no change", "least_change_taken_as_resolved": "26%"}, "mean bond length": {"bar": "missed, with an error in a change of 2.7% among films, against a bar of 2% and 22% for predicting no change", "least_change_taken_as_resolved": "4%"}, "mean coordination number": {"bar": "missed, with an error in a change of 13% (15% among films), against a bar of 10% and 69% for predicting no change", "least_change_taken_as_resolved": "17%"}}}, "known_limit": "In the comparison with measurements, five of nine films with much La or Zr had a calculated κ of 1.6 to 1.8 times the measured one, though two of LaLuO₃ had a third too little. So a rise in κ that comes from adding either may not be real.", "atoms_in_the_cell": {"O": 62, "Y": 12, "Zr": 22}, "density_g_per_cm3": 5.215, "youngs_modulus_gpa": 132.416, "mean_coordination": 6.324, "mean_bond_length_angstrom": 2.174, "formation_energy_ev_per_atom": -3.718, "static_dielectric_constant": 20.445, "refractive_index": 2.09, "tauc_gap_ev": 5.192, "bulk_modulus_gpa": 125.81, "shear_modulus_gpa": 49.984, "electronic_dielectric_constant": 4.228, "hse06_gap_between_levels_at_gamma_ev": 5.038, "failures": [], "structure_from_the_learned_potential": {"cubic_cell_side_angstrom": 10.909, "positions_angstrom": {"O": [[0.626, 2.536, 10.75], [5.382, 9.594, 5.535], [2.034, 2.468, 8.457], [9.954, 2.984, 4.419], [6.522, 5.993, 8.343], [0.883, 10.875, 4.24], [4.299, 3.379, 3.787], [0.63, 4.899, 6.556], [5.962, 0.109, 9.32], [8.96, 5.606, 10.453], [4.905, 2.835, 9.202], [4.263, 8.616, 3.0], [6.426, 1.016, 3.488], [0.261, 10.459, 1.384], [7.288, 2.807, 7.962], [2.485, 9.269, 5.831], [2.711, 9.988, 0.02], [10.573, 7.056, 5.242], [8.147, 8.662, 5.484], [9.024, 4.148, 6.741], [7.999, 5.985, 5.26], [7.346, 8.789, 8.245], [4.375, 8.521, 8.111], [0.033, 9.104, 7.047], [9.428, 3.412, 1.531], [3.876, 5.575, 9.468], [7.522, 9.316, 3.034], [0.768, 5.535, 9.468], [1.102, 5.218, 1.212], [9.428, 5.75, 3.157], [8.687, 0.788, 4.73], [9.475, 9.187, 10.438], [5.912, 8.672, 0.398], [3.892, 0.447, 2.136], [2.338, 2.727, 5.819], [10.108, 8.688, 3.256], [5.521, 6.923, 5.994], [2.701, 6.673, 6.723], [1.165, 4.993, 4.036], [8.91, 0.989, 9.37], [7.109, 3.764, 10.37], [1.466, 2.393, 3.045], [8.462, 7.592, 1.469], [3.771, 6.125, 1.333], [0.589, 10.813, 9.022], [6.114, 1.417, 0.677], [6.73, 3.569, 2.536], [4.09, 3.376, 1.033], [1.526, 8.113, 9.161], [4.278, 4.42, 6.729], [8.865, 0.711, 1.986], [1.856, 8.112, 3.812], [9.055, 6.587, 7.964], [3.709, 5.962, 4.282], [6.255, 6.027, 0.351], [3.983, 0.449, 7.48], [7.276, 3.086, 5.013], [7.378, 0.209, 6.833], [6.555, 6.428, 3.116], [10.452, 1.501, 6.825], [9.834, 3.5, 9.104], [1.194, 8.004, 1.074]], "Y": [[0.374, 6.777, 7.684], [2.308, 9.862, 2.394], [7.939, 5.09, 1.496], [4.836, 10.548, 0.238], [7.703, 7.57, 10.247], [5.832, 4.78, 4.618], [9.196, 10.147, 8.145], [2.758, 4.357, 2.52], [2.366, 9.753, 7.873], [2.242, 6.549, 10.663], [0.476, 6.744, 2.755], [10.876, 1.722, 1.656]], "Zr": [[5.662, 10.078, 7.559], [10.001, 5.003, 5.156], [4.489, 6.416, 7.744], [0.475, 9.012, 5.075], [0.755, 9.437, 10.563], [0.791, 1.885, 4.874], [8.149, 2.245, 3.239], [8.351, 7.462, 3.732], [5.048, 2.061, 2.405], [8.218, 4.606, 8.611], [8.442, 2.183, 6.362], [7.099, 10.411, 4.679], [9.162, 9.632, 1.678], [2.449, 4.872, 5.655], [5.097, 4.371, 10.567], [3.736, 2.48, 7.612], [0.167, 1.912, 8.807], [3.827, 8.005, 4.892], [5.314, 7.308, 1.765], [7.503, 7.227, 6.807], [7.051, 1.768, 9.762], [10.655, 4.42, 10.774]]}}, "structure_relaxed_by_dft": {"cubic_cell_side_angstrom": 10.899, "positions_angstrom": {"O": [[0.622, 2.535, 10.747], [5.37, 9.575, 5.535], [2.049, 2.433, 8.463], [9.94, 2.978, 4.394], [6.53, 5.99, 8.332], [0.874, 10.871, 4.236], [4.284, 3.374, 3.8], [0.631, 4.866, 6.549], [5.983, 0.107, 9.316], [8.962, 5.616, 10.438], [4.913, 2.816, 9.213], [4.26, 8.612, 3.001], [6.408, 1.015, 3.492], [0.245, 10.451, 1.385], [7.279, 2.805, 7.959], [2.465, 9.243, 5.857], [2.699, 9.991, 10.892], [10.59, 7.041, 5.249], [8.142, 8.656, 5.466], [9.012, 4.14, 6.725], [7.999, 5.969, 5.245], [7.339, 8.772, 8.227], [4.372, 8.5, 8.119], [0.004, 9.089, 7.045], [9.412, 3.407, 1.532], [3.887, 5.565, 9.466], [7.495, 9.314, 3.017], [0.795, 5.517, 9.446], [1.105, 5.225, 1.207], [9.428, 5.759, 3.14], [8.679, 0.788, 4.72], [9.452, 9.184, 10.419], [5.888, 8.673, 0.375], [3.868, 0.453, 2.124], [2.356, 2.709, 5.827], [10.093, 8.675, 3.252], [5.523, 6.908, 5.988], [2.694, 6.652, 6.723], [1.159, 4.985, 4.037], [8.921, 1.003, 9.341], [7.116, 3.772, 10.369], [1.479, 2.4, 3.044], [8.43, 7.587, 1.462], [3.771, 6.126, 1.341], [0.578, 10.791, 9.005], [6.109, 1.427, 0.689], [6.712, 3.59, 2.545], [4.077, 3.372, 1.038], [1.51, 8.103, 9.16], [4.281, 4.416, 6.741], [8.845, 0.713, 1.982], [1.858, 8.118, 3.81], [9.057, 6.575, 7.945], [3.7, 5.956, 4.286], [6.25, 6.033, 0.352], [3.997, 0.438, 7.488], [7.254, 3.075, 5.016], [7.364, 0.206, 6.816], [6.541, 6.427, 3.114], [10.46, 1.517, 6.803], [9.833, 3.503, 9.09], [1.214, 8.009, 1.081]], "Y": [[0.39, 6.767, 7.664], [2.297, 9.86, 2.39], [7.935, 5.091, 1.49], [4.818, 10.552, 0.222], [7.677, 7.562, 10.223], [5.828, 4.775, 4.605], [9.189, 10.125, 8.142], [2.756, 4.358, 2.522], [2.377, 9.755, 7.898], [2.254, 6.548, 10.648], [0.486, 6.745, 2.755], [10.867, 1.728, 1.666]], "Zr": [[5.669, 10.055, 7.56], [9.999, 4.993, 5.137], [4.494, 6.397, 7.737], [0.463, 9.007, 5.078], [0.732, 9.426, 10.555], [0.799, 1.887, 4.876], [8.136, 2.25, 3.228], [8.325, 7.455, 3.71], [5.03, 2.056, 2.41], [8.214, 4.604, 8.594], [8.434, 2.175, 6.354], [7.084, 10.404, 4.676], [9.137, 9.625, 1.676], [2.453, 4.853, 5.654], [5.102, 4.363, 10.571], [3.748, 2.466, 7.611], [0.164, 1.904, 8.802], [3.813, 7.997, 4.893], [5.313, 7.319, 1.762], [7.508, 7.215, 6.783], [7.051, 1.777, 9.764], [10.652, 4.424, 10.754]]}}, "run_times": ["melt and quench on the learned potential PET-MAD-S 1.6 (with VASP's single points, to correct its pressure), 6 runs (96 to 104 atoms): 6,160 to 12,241 s each on 4 vCPUs (AMD EPYC).", "r²SCAN+rVV10 relaxation in VASP, 6 runs (96 to 104 atoms): 236 to 1,104 s each on 16 vCPUs (AMD EPYC, Intel Xeon).", "r²SCAN response to a field in VASP, 4 runs (96 to 104 atoms): 1,130 to 1,966 s each on 16 vCPUs (AMD EPYC, Intel Xeon).", "r²SCAN+rVV10 force constants in VASP, 4 runs (96 to 104 atoms): 415 to 755 s each on 16 vCPUs (AMD EPYC, Intel Xeon).", "r²SCAN+rVV10 elastic constants in VASP, with no result: 989 s on 16 vCPUs (AMD EPYC).", "HSE06 levels in VASP, 4 runs (96 to 104 atoms): 191 to 276 s each on 16 vCPUs (AMD EPYC, Intel Xeon).", "r²SCAN optical spectrum in VASP, 4 runs (96 to 104 atoms): 587 to 1,129 s each on 16 vCPUs (AMD EPYC, Intel Xeon).", "r²SCAN+rVV10 elastic constants in VASP, 5 runs (96 to 104 atoms): 624 to 1,290 s each on 16 vCPUs (AMD EPYC, Intel Xeon)."]}